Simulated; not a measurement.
{"formula": "Cs2Be3S4", "space_group": "Ibam", "property": "relaxed structure and formation energy", "method": {"name": "r²SCAN", "program": "dft", "known_error": "On compounds other than oxides and halides in our tests, it missed measured formation enthalpies by 0.06 eV per atom and volumes by 1.6% on average. Its competing phases and elements may have used any of our builds. Put on one zero, their energies agreed within 0.13 meV per atom in nine of ten, but about one magnetic run in fifty ended in another state."}, "notes": ["A learned potential took the relaxation's first steps, and DFT finished it. No distortion of lower symmetry was looked for, except any that an order of spins or orbitals brings, so the crystal may be unstable against one.", "The hull is built from a list of measured and predicted phases of these elements, in the same method. Most of those were relaxed by a learned potential and then loosely by DFT, which in a few left the potential's cell as it was.", "A label such as Be1 counts that element's sites, in the structure's order.", "The formation energy is relative to bcc Cs, hcp Be and orthorhombic S₈.", "Our list of phases has no other structure of this formula, so none was compared.", "The gap in r²SCAN is typically 20 to 30% too narrow, by our tests."], "values": {"formation_energy_eV_per_atom": -1.288, "energy_above_hull_meV_per_atom": 3, "cohesive_energy_eV_per_atom": 4.02, "band_gap_eV": 3.42, "gap_is_direct": false, "least_direct_gap_eV": 3.49, "density_g_per_cm3": 3.58, "volume_Å3_per_atom": 21.73, "magnetic_order": "none", "dimensions_of_bonding": 3, "is_polar": false, "nearest_neighbours_Å": {"Be–S": 2.15, "Cs–S": 3.48}, "neighbours": {"Cs": "8 S at 3.48 to 3.61 Å and 1 Cs at 3.62 Å [distorted CsS₈ cube]", "Be1": "4 S at 2.16 Å [BeS₄ tetrahedron, angles 99 to 117°]", "Be2": "4 S at 2.15 Å [BeS₄ tetrahedron, angles 100 to 120°]", "S": "3 Be (2 at 2.15 and 1 at 2.16 Å) and 4 Cs at 3.48 to 3.61 Å"}, "shortest_distances_of_other_pairs_Å": {"Be–Be": 2.69, "Cs–Be": 3.88}, "lowest_mixture_of_other_formulas": [{"formula": "Cs2BeS2", "space_group": "P2_1/c", "share_of_atoms": 0.556, "formation_energy_eV_per_atom": -1.348, "structure_is_by_analogy": true}, {"formula": "BeS", "space_group": "F-43m", "share_of_atoms": 0.444, "formation_energy_eV_per_atom": -1.222, "structure_is_from": "the Materials Project"}], "energy_above_that_mixture_meV_per_atom": 3}, "structure": {"cell": {"a": 5.35, "b": 10.548, "c": 13.86}, "sites": [["Cs", "8j", 0.2376, 0.3776, 0], ["Be", "4a", 0, 0, 0.25], ["Be", "8g", 0, 0.2645, 0.25], ["S", "16k", 0.2236, 0.1332, 0.1689]], "relaxed_in": "r²SCAN", "before_relaxation": {"source": "a guess, made by putting other elements into another crystal's structure, and relaxing or resizing it with learned potentials", "space_group": "Ibam", "cell": {"a": 5.337, "b": 10.528, "c": 13.827}, "sites": [["Cs", "8j", 0.2379, 0.3775, 0], ["Be", "4a", 0, 0, 0.25], ["Be", "8g", 0, 0.2642, 0.25], ["S", "16k", 0.2241, 0.133, 0.1695]]}}, "notes_on_the_results": {"notes": ["Through its 4 S, Be1 shares edges with 2 Be, and corners with 4 Be (Be–S–Be 116°). Through its 4 S, Be2 shares edges with 3 Be, and corners with 2 Be (Be–S–Be 116°). That count leaves out Cs.", "The relaxed crystal is itself among the listed phases, one built by analogy with a form of Cs₂Zn₃S₄.", "No moments survive from a start with parallel spins.", "The band gap is indirect, from Γ to the zone-boundary point k = (0, 0, 1). The least direct gap lies at the zone-boundary point k = (0, 0, 1). Here k is in the reciprocal axes of the conventional cell."]}, "run_times": {"relaxation_and_ground_state": ["The learned potential PET-MAD, first guess at the structure, which DFT may not use (18 atoms): 18 s on 4 vCPUs (Intel Xeon).", "r²SCAN single point, 2 runs (18 atoms): 11 s (135 k-points) and 12 s (45 k-points, spin-polarised) on 4 vCPUs (AMD EPYC).", "r²SCAN relaxation (18 atoms, 45 k-points, 5 steps): 4 s on 16 vCPUs (AMD EPYC).", "r²SCAN single point with band energies, 2 runs (18 atoms, 45 k-points): 3 s (bands at 24 k-points) and 7 s (bands at 58 k-points) on 16 vCPUs (AMD EPYC).", "r²SCAN single point with band energies (18 atoms, 45 k-points, bands at 8 k-points): 12 s on 4 vCPUs (Intel Xeon).", "Together these used 7.3 vCPU-minutes."]}}